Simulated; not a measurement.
{"formula": "LaSiO3F", "space_group": "P-62c", "property": "surface energy and band edges", "of": {"face": "(1 0 -1 1)", "terminations": ["O (out of OF), with SiO at 1.35 Å, O at 1.76 Å, F at 1.95 Å, La at 2.23 Å, 2 O at 2.55 Å, F (out of OF) at 2.84 Å and SiO at 3.06 Å beneath it as cut", "O (out of OF), with SiO at 1.35 Å, LaF at 1.46 Å, O at 1.76 Å, F at 1.95 Å, La at 2.23 Å, 2 O at 2.55 Å, F (out of OF) at 2.84 Å and SiO at 3.06 Å beneath it as cut"]}, "method": {"name": "r²SCAN on a slab", "program": "dft"}, "notes": ["The cut isn't flat, but goes round some atoms.", "The cut breaks 14.7 La–O (2.48 to 2.91 Å) and 4.5 La–F (2.43 to 2.52 Å) bonds per nm², for the two new faces together.", "The slab's two sides differ, so its energy and stress are their means, and any pair of numbers is in the order of the terminations.", "The slab is bare and stoichiometric. A learned potential (PET-OMat) chose its cut.", "The remaining notes are on the crystal's structure and ground state.", "The gap in r²SCAN is typically 20 to 30% too narrow, by our tests."], "caution": "Some of these results are doubtful; see the notes after them.", "values": {"mean_surface_energy_J_per_m2": null, "ionisation_energy_eV": null, "electron_affinity_eV": null}, "structure": {"cell": {"a": 7.082, "c": 10.892}, "sites": [["La", "6g", 0.3558, 0, 0], ["Si", "6h", 0.0468, 0.7751, 0.25], ["O", "6h", 0.2351, 0.0414, 0.25], ["O", "12i", 0.0772, 0.6815, 0.1232], ["F", "2a", 0, 0, 0], ["F", "4f", "1/3", "2/3", 0.5749]], "relaxed_in": "r²SCAN", "starting_structure": "a measured one from the Crystallography Open Database", "slab": {"atoms": 108, "thickness_A": 16.0, "surface_cell": {"a": 7.08, "b": 12.99, "gamma": 74.2}}}, "ground_state": {"method": "r²SCAN", "program": "dft", "energy_above_hull_meV_per_atom": 0, "magnetic_order": "none"}, "notes_on_the_results": {"notes": ["As cut, the slab has an electric field inside, from a polar cut or from charge that passes between its sides, and it wasn't relaxed. Another termination of this face needn't have one. Such a field tilts a slab's levels, and makes its energy depend on its thickness. So its figures are unreliable, and none is given as a value."], "on_the_method": {"known_error": "None applies, since it gives no value."}}, "run_times": {"this_property": ["The learned potential PET-OMat, first guess at the structure, which DFT may not use (36 atoms): 10 s on 4 vCPUs (Intel Xeon).", "The learned potential PET-OMat, screening and relaxations of candidate slabs, 6 runs: from 17 s (at most 128 atoms) to 13 min (at most 200 atoms, 7 faces) on 16 vCPUs, summing to 32 min.", "r²SCAN relaxation in a fixed cell (72 atoms, 6 k-points, cell with vacuum, 7 steps): 3.2 min on 4 vCPUs (Intel Xeon 6975P-C).", "r²SCAN relaxation in a fixed cell (144 atoms, 4 k-points, cell with vacuum, 7 steps): 9 s on one H100 GPU.", "r²SCAN single point, 4 runs: from 22 s (36 atoms, 24 k-points) to 2.0 min (36 atoms, 36 k-points) on 4 vCPUs (AMD EPYC), summing to 3.5 min.", "r²SCAN single point (144 atoms, 4 k-points, cell with vacuum): 64 s on 16 vCPUs (AMD EPYC).", "r²SCAN relaxation in a fixed cell, 4 runs (cell with vacuum): from 63 s (108 atoms, 6 k-points, 8 steps) to 4.5 min (216 atoms, 4 k-points, 7 steps) on 16 vCPUs (AMD EPYC), summing to 9.8 min.", "r²SCAN single point, 18 runs: from 17 s (108 atoms, 2 k-points, cell with vacuum) to 13 min (180 atoms, 32 k-points, cell with vacuum) on 16 vCPUs (AMD EPYC), summing to 64 min.", "r²SCAN single point (36 atoms, 30 k-points): 45 s on 4 vCPUs (AMD EPYC).", "r²SCAN single point with band energies, 3 runs (cell with vacuum): from 97 s (108 atoms, 6 k-points, bands at 14 k-points) to 7.8 min (216 atoms, 4 k-points, bands at 12 k-points) on 16 vCPUs (AMD EPYC), summing to 15 min.", "r²SCAN single point with band energies (36 atoms, 18 k-points, bands at 1 k-point): 15 s on 4 vCPUs (AMD EPYC).", "HSE06 single point (36 atoms, 18 k-points): 26 s on 16 vCPUs (AMD EPYC).", "HSE06 single point, 2 runs (cell with vacuum): 85 s (72 atoms, 4 k-points) and 87 s (108 atoms, 2 k-points) on 16 vCPUs (AMD EPYC).", "Together these used 34 vCPU-hours and 9 s of an H100.", "These runs were for 7 cuts of its faces together."]}}